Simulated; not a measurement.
{"formula": "Pt2AuAl2", "space_group": "P4/mbm", "property": "orbital make-up of the electronic states", "method": {"name": "r²SCAN, with Löwdin's projections of the states", "program": "our DFT code", "known_error": "In our tests on 61 crystals, our DFT code and VASP agreed within 0.05 eV on a centre and 1 point on a share nine times in ten, but another choice of orbitals often changes a share by 10 to 60% of itself, and typically moves a centre by 0.1 eV, or by 0.3 for an early metal's d and 0.7 for a metal's p."}, "notes": ["Our DFT code projects the states on free atoms' orbitals, made orthogonal by Löwdin's method, and our own script averages over energy, so counts and shares are approximate.", "A shell's centre is the mean energy of the middle 80% of its filled states, over all its element's atoms, and its marks are the means around their 10% and 90% points. Its count includes its share of the bonds, so a formally empty shell has one too.", "Energies are from the Fermi level, and states are counted down to −12 eV, or −17 for Al 3p. A shell may have gaps between its marks, so its centre is a mean and needn't be a level. Weight in a distant band can pull a mark far out, and the centre too.", "Densities of states are of both spins, and are converged to about 5%, except beside narrow peaks and in dips. Those at the Fermi level are averaged over about 0.1 eV, so beside a steep edge they take in its tail.", "The rest of the states lies in shells that aren't named, such as most elements' outer s, or in no orbital, as between the atoms. Most metals' empty p shells aren't projected on, so their neighbours' counts and shares take in part of that weight.", "These states are calculated without spin–orbit coupling, which would split Au 5d and Pt 5d."], "values": {"filled_shells": {"Pt 5d": {"electrons_per_atom": 9.1, "centre_eV": -4.36, "lower_mark_eV": -6.6, "upper_mark_eV": -2.4}, "Au 5d": {"electrons_per_atom": 9.7, "centre_eV": -4.7, "lower_mark_eV": -6.4, "upper_mark_eV": -2.7}, "Al 3p": {"electrons_per_atom": 2.3, "centre_eV": -4.76, "lower_mark_eV": -8.6, "upper_mark_eV": -1.0}}, "states_at_the_fermi_level_per_eV_per_atom": 0.19, "mean_states_per_eV_per_atom_in_ranges_from_the_fermi_level": {"−1.5 to 0 eV": 0.25, "−0.3 to 0 eV": 0.2, "0 to 0.3 eV": 0.17, "0 to 1.5 eV": 0.22}, "shares_at_the_fermi_level_percent": {"Al 3p": 40, "Pt 5d": 29, "Au 5d": 7, "the rest": 25}, "states_at_the_fermi_level_per_eV_per_atom_of_its_element": {"Pt 5d": 0.14, "Au 5d": 0.064, "Al 3p": 0.19}}, "structure": {"cell": {"a": 7.391, "c": 2.818}, "sites": [["Pt", "4g", 0.142, 0.642, 0], ["Au", "2a", 0, 0, 0], ["Al", "4h", 0.3451, 0.8451, 0.5]], "relaxed_in": "r²SCAN", "starting_structure": "a calculated one from the Alexandria database"}, "ground_state": {"method": "r²SCAN", "program": "our DFT code", "energy_above_hull_meV_per_atom": 48, "magnetic_order": "none"}, "notes_on_the_results": {"notes": ["Within 1.5 eV of the Fermi level the density of states, per eV and atom and averaged over about 0.1 eV, is highest (0.35) at the lower end of that range. Within 1.5 eV of the Fermi level it is lowest (0.16) at +0.20 eV."]}, "run_times": {"this_property": ["Our DFT code, r²SCAN single point with density of states (10 atoms, 325 k-points, 1,863-point k-mesh for the density of states): 14 s on 16 vCPUs (AMD EPYC)."]}}